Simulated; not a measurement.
{"what": "Modifying a surface, as before an etch: added I, on bare Ge(100), with buckled dimers (p(2×2))", "coverage": "12 I atoms in the cell, which is 9.4 per nm², or 3/2 for each (1×1) cell of the unreconstructed face", "series": "The coverage changes, through 2, 4, 6, 8, 10, 12 and 16 in the cell.", "method": "Plane-wave PAW DFT in our DFT code, with a smooth cutoff centred on 570 eV, a Γ-centred 3×3 mesh, a dipole correction, and Gaussian smearing of 0.02 eV, extrapolated to zero. Slabs and gases were relaxed in r²SCAN+rVV10. RPBE, rev-vdW-DF2 and HSE06 are single points on the r²SCAN+rVV10 structures and lattice, and of those only rev-vdW-DF2 has dispersion. The cell keeps the untreated lattice, so a modified layer can be strained. Energies have no zero-point, thermal or spin–orbit terms, and none is a barrier. Each slab's energy had a search for lower electronic states, spin-polarised ones included (a lighter one in HSE06). Each gas is the lowest of a few shapes, in each functional's own lowest spin, which needn't be the measured ground state.", "starting_surface": "Ge₅₆H₁₆, over 128.0 Å². The slab was cut from the bulk crystal, with 7 atomic layers and an H-capped back. The lowest 2 layers and their H are held. The p(2×2) buckling stands in for the real face's closely related c(4×2).", "search": "Basin hopping with short anneals, on the learned potentials PET-MAD-XS and PET-MAD-S (1.6), which have no spin, tried 11,071 structures, with the added atoms on the surface, in its bonds and beneath it. From the lowest, 200 more were tried on another learned potential. In at least one round the lowest there didn't count, as part of its layer had come off or stood too high. The lowest structures on like materials, at a neighbouring coverage (after a further search) and with other added elements were also tried here, first on a learned potential. The surface's own atoms could move, but none was added or lost. A structure didn't count if a molecule had come off, if two like added atoms had bonded, if one lay among the held atoms, or if it stood over 6 Å above the starting top. DFT calculated 21 of them and relaxed 20, with PET-MAD-S choosing the optimiser's steps. The lowest in this cell needn't be the real surface's form, nor one that it can reach.", "known_errors": "This kind's check against measurements passed for structures, and missed for energies and levels. In r²SCAN+rVV10, 25 bond lengths of adatoms on metals, Si and Ge were off by a mean 1.3% (0.03 Å), and the commonest site was right in all 30 layers, though for I on Ni(100) the lowest structure was a rebuilt one, and not the measured overlayer. It overbound H, O, Cl and I on metals by a mean 12% of the bond to the free atom (0.41 eV in 14 cases, against a mark of 8%), and by 28% in the four with a halogen. On those 14, rev-vdW-DF2 erred by 12% and RPBE by 5%. They take the lowest calculated coverage, which can be below the measured one. In r²SCAN+rVV10, eight changes of a work function, ionisation energy or electron affinity were off by a mean 38% (0.51 eV, against a mark of 25%), and 11 of 12 measured signs were right. The largest error was 87% (2.6 eV), for O on diamond, where the search found a rebuilt layer that the real surface needn't have. No binding energy was checked on a semiconductor. Against nine measured enthalpies of reactions among main-group gases, the bare electronic energies were off by a mean 2% (0.16 eV) in r²SCAN+rVV10, 8% in RPBE, 5% in rev-vdW-DF2 and 2% in HSE06. Against four of tungsten's fluorides, which also lack spin–orbit coupling, r²SCAN+rVV10 overbound by a mean 7% (0.9 eV). Removal energies haven't been checked against measurements, and aren't etch rates. They can jump by several eV between coverages, with how well the hole heals. Of about 1,600 whose remaining atoms another calculation also reached, a fifth were over 10% lower with the rest in its lowest known form. RPBE's removal energies can be far below the others'. In one test each on Si, TiN and HfO₂, relaxing the slabs in RPBE at its own volume raised them by 1, 5 and 19% (up to 0.65 eV), which closed under a fifth of that difference. A second search, twice as hard and from another seed, ended over 0.05 eV a cell above or below the first in 3 of 78 plain overlayers, and in 33 of 76 rebuilt layers. Those 33 differed by a median 3% of the mean reaction energy (0.04 eV), and four by over 10%. On the same structures and one k-point, VASP differed from our DFT code by a mean 0.7% in both 173 reaction energies (0.01 eV) and 100 removal energies (0.03 eV). Lower structures can still have been missed. A rebuilt layer's shift of levels depends on the structure that its search ended in, which all the methods share. In 76 such layers a second search moved it by a mean 22% (0.24 eV) in r²SCAN+rVV10, and by up to 2 eV, with a change of sign. It moved 78 plain overlayers' shifts by a mean 4%, and seven of those by 0.05 to 0.5 eV.", "lowest_structure_in_r²SCAN+rVV10": "Back bonds broken in the cell: 8. Added atoms that lie beneath a neighbour: 0. Atoms other than H, N, O, S and halogens that lie over 1.2 Å from the starting places that they best match: 5 Ge (up to 5.3 Å; 4 lifted by over 1.5 Å, and at most 3.6). New bonds among the surface's own atoms: 5 Ge–Ge.", "reaction_energies_eV (negative is downhill)": [{"reaction": "1/2 I₂(g) → I(surface)", "mean_from_the_starting_surface": {"r²SCAN+rVV10": -1.15, "RPBE": -0.65, "rev-vdW-DF2": -1.05, "HSE06": -0.89}, "methods_on_its_sign": "they agree", "mean_from_10_to_12_in_the_cell": {"r²SCAN+rVV10": -0.48, "RPBE": -0.25, "rev-vdW-DF2": -0.51, "HSE06": -0.27}}, {"reaction": "I(g) → I(surface)", "mean_from_the_starting_surface": {"r²SCAN+rVV10": -2.2, "RPBE": -1.64, "rev-vdW-DF2": -2.16, "HSE06": -1.92}, "methods_on_its_sign": "they agree"}, {"reaction": "HI(g) → I(surface) + 1/2 H₂(g)", "mean_from_the_starting_surface": {"r²SCAN+rVV10": -1.11, "RPBE": -0.61, "rev-vdW-DF2": -1.04, "HSE06": -0.81}, "methods_on_its_sign": "they agree"}], "taking_off_an_atom": {"about": "The energy to take one atom of the surface into the gas, alone or with ligands from within 5 Å. PET-MAD-S ranked up to 12 unlike atoms that have enough within that reach, mostly with only their own and the nearest others, and DFT relaxed what the easiest of those left behind. That had no further search, so each value is an upper bound on its reaction's energy in this cell. A lone atom was taken from a modified site. Bonds and moves are net changes, since a like atom can drop into the hole. Only these products were tried.", "from_this_surface": [{"leaves_as": "GeI₂(g)", "its_unpaired_electrons_in_r²SCAN+rVV10": 0, "energy_eV": {"r²SCAN+rVV10": 1.41, "RPBE": 0.13, "rev-vdW-DF2": 1.14, "HSE06": 0.83}, "methods_on_the_sign": "they agree", "bonds_cut": {"Ge–Ge": 1, "Ge–I": 1}, "net_bonds_gained_by_the_rest": {"Ge–I": 1}, "its_ligands": "It had 2 of its 2 ligands already.", "atoms_tried": 6, "largest_move_of_the_rest_Å": 1.04}, {"leaves_as": "GeI₄(g)", "its_unpaired_electrons_in_r²SCAN+rVV10": 0, "energy_eV": {"r²SCAN+rVV10": 1.39, "RPBE": -0.46, "rev-vdW-DF2": 1.31, "HSE06": 0.41}, "methods_on_the_sign": "they disagree, though the two with dispersion agree", "bonds_cut": {"Ge–Ge": 1, "Ge–I": 4}, "net_bonds_gained_by_the_rest": {"Ge–Ge": 1, "Ge–I": 1}, "its_ligands": "It had 2 of its 4 ligands, but by the net change it left 1 of those behind, and took 3 from other atoms.", "atoms_tried": 6, "largest_move_of_the_rest_Å": 6.3, "with_the_rest_in_its_lowest_known_form": {"about": "Another calculation reached a lower structure of the remaining atoms, by taking GeI₂ off the surface with added I (10 in the cell). Getting there from this one may take several hops, which weren't calculated.", "energy_eV": {"r²SCAN+rVV10": 0.01, "RPBE": -1.21, "rev-vdW-DF2": 0.22, "HSE06": -0.91}}}], "from_the_starting_surface": [{"leaves_as": "Ge(g)", "its_unpaired_electrons_in_r²SCAN+rVV10": 2, "energy_eV": {"r²SCAN+rVV10": 5.17, "RPBE": 4.04, "rev-vdW-DF2": 4.58, "HSE06": 4.93}, "methods_on_the_sign": "they agree", "bonds_cut": {"Ge–Ge": 3}, "atoms_tried": 4, "largest_move_of_the_rest_Å": 0.74}]}, "the_modified_layer": {"about": "All in r²SCAN+rVV10, as means over each group. For the surface's own atoms, two numbers are the values before and after the modification. Bonds are judged by distance. A back bond joins two of the starting surface's atoms, other than H and terminal groups, and counts as broken once it's 25% longer or another atom has gone into it. ICOHP (more negative for a stronger covalent bond, and not a bond energy) and the bond order ICOBI come from our DFT code's own, still provisional projection, and compare only between bonds of the same elements. Bader's charges are left out where their basins are in doubt. Löwdin's depend on the projection, and show only trends.", "added_atoms": [{"atoms": "11 I, bonded to 1 Ge", "height_over_those_Å": 1.72, "Bader_charge_e": -0.31, "Löwdin_charge_e": -0.05, "I–Ge": {"length_Å": 2.564, "range_Å": [2.53, 2.62], "ICOHP_eV": -4.69, "ICOBI": 0.91}}, {"atoms": "1 I, bonded to 2 Ge", "height_over_those_Å": 1.34, "Bader_charge_e": -0.28, "Löwdin_charge_e": 0.06, "I–Ge": {"length_Å": 2.802, "range_Å": [2.7, 2.9], "ICOHP_eV": -2.8, "ICOBI": 0.61}}], "lowest_and_highest_added_atom_over_the_starting_top_Å": [-0.3, 5.38], "mean_distance_to_the_nearest_like_added_atom_Å": {"I": 3.78}, "the_surface's_atoms": [{"atoms": "6 Ge, bonded to 1 I of the added atoms", "rise_Å": 0.06, "Bader_charge_e": [-0.03, 0.25], "change_of_Löwdin_charge_e": 0.05, "back_bonds_an_atom": {"before": 3.7, "kept": 2.7, "broken": 1.0, "new": {"Ge": 0.3}}, "kept_back_bonds": {"to": "Ge", "length_Å": [2.481, 2.505], "ICOHP_eV": [-4.94, -4.79], "ICOBI": [0.874, 0.833]}}, {"atoms": "1 lifted Ge, bonded to 1 I of the added atoms", "rise_Å": 2.86, "Bader_charge_e": [0.03, 0.31], "change_of_Löwdin_charge_e": -0.08, "back_bonds_an_atom": {"before": 3.0, "kept": 1.0, "broken": 2.0, "new": {"Ge": 2.0}}, "kept_back_bonds": {"to": "Ge", "length_Å": [2.532, 2.612], "ICOHP_eV": [-4.64, -3.88], "ICOBI": [0.93, 0.729]}}, {"atoms": "3 lifted Ge, bonded to 2 I of the added atoms", "rise_Å": 3.04, "Bader_charge_e": [0.08, 0.53], "change_of_Löwdin_charge_e": 0.14, "back_bonds_an_atom": {"before": 3.0, "kept": 1.0, "broken": 2.0, "new": {"Ge": 0.7}}, "kept_back_bonds": {"to": "Ge", "length_Å": [2.53, 2.604], "ICOHP_eV": [-4.65, -4.05], "ICOBI": [0.932, 0.701]}}], "broken_back_bonds_in_the_cell": 8}, "levels_eV": {"about": "The edges are the highest filled and lowest empty levels on the mesh, from the vacuum over the top face. The whole slab's are often states of its untreated back, so the upper half's take only levels with a third or more of their weight above about the starting slab's middle, and can jump by 1 eV or more as a level crosses that share. They are a thin slab's, which may be surface states, and aren't the bulk's ionisation energy or electron affinity.", "edges": {"r²SCAN+rVV10": {"before": {"whole_slab": [-4.97, -4.65], "upper_half": [-4.97, -4.65]}, "after": {"whole_slab": [-6.08, -4.99], "upper_half": [-6.08, -4.99]}}, "HSE06": {"before": {"whole_slab": [-5.07, -4.41], "upper_half": [-5.07, -4.41]}, "after": {"whole_slab": [-6.33, -4.89], "upper_half": [-6.33, -4.89]}}}, "rise_of_the_vacuum_level_over_the_held_atoms'_potential": {"r²SCAN+rVV10": 1.0, "RPBE": 1.02, "rev-vdW-DF2": 1.02, "HSE06": 1.15}}, "other_structures": {"others_that_r²SCAN+rVV10_relaxed_to_within_0.01_to_0.2_eV_a_cell": 6, "some_with_other_sites_or_bonds (which needn't be the next lowest)": [{"r²SCAN+rVV10_energy_above_this_one_eV_a_cell": 0.13, "added_atoms": "12 I bonded to 1 Ge. Broken bonds of the surface's own: 5. New ones: 3."}]}, "structure": {"about": "Relaxed in r²SCAN+rVV10, in Cartesian Å, and without its 48 deepest atoms.", "cell": [[11.313, 0.0, 0.0], [0.0, 11.313, 0.0], [0.0, 0.0, 29.0]], "added": ["I 7.53 5.36 17.05", "I 10.75 1.03 16.12", "I 0.14 5.04 16.08", "I 3.71 3.81 15.51", "I 7.21 2.19 14.49", "I 2.87 0.03 14.46", "I 6.03 6.28 13.52", "I 6.30 10.23 12.96", "I 9.77 8.67 12.48", "I 1.17 5.75 12.46", "I 11.21 0.67 11.62", "I 2.99 8.65 11.38"], "others": ["Ge 8.96 6.10 15.02", "Ge 11.21 2.89 14.46", "Ge 2.38 2.45 13.84", "Ge 8.95 3.85 13.70", "Ge 3.50 2.46 11.56", "Ge 5.34 0.63 11.32", "Ge 8.40 3.70 11.29", "Ge 6.54 5.47 11.15", "Ge 4.47 4.33 10.16", "Ge 7.22 1.72 10.14", "Ge 1.66 1.68 10.01", "Ge 9.18 9.10 10.01", "Ge 0.68 6.24 9.93", "Ge 4.38 10.17 9.87", "Ge 7.37 7.32 9.72", "Ge 10.09 4.58 9.70", "Ge 8.45 11.28 8.85", "Ge 11.18 8.32 8.76", "Ge 2.80 5.56 8.75", "Ge 5.69 2.88 8.57", "Ge 2.74 0.02 8.54", "Ge 0.07 2.87 8.54", "Ge 5.65 8.56 8.53", "Ge 8.51 5.72 8.26"]}, "run_times": ["r²SCAN+rVV10 relaxation of the starting surface in our DFT code, with other functionals' single points (72 atoms): 644 s on 16 vCPUs (AMD EPYC).", "r²SCAN+rVV10 relaxations of a gas in our DFT code, with other functionals' single points, 7 runs (1 to 5 atoms): 29 to 745 s each on 8 vCPUs (AMD EPYC).", "r²SCAN+rVV10 relaxations with the treatment undone, in our DFT code (72 atoms): 373 s on 16 vCPUs (Intel Xeon 6975P-C).", "r²SCAN+rVV10 relaxations of the surfaces that products leave behind, in our DFT code, with other functionals' single points, 2 runs (71 to 79 atoms): 2,792 to 2,861 s each on 16 vCPUs (AMD EPYC).", "HSE06 single points in our DFT code, from r²SCAN+rVV10's states (71 atoms): 132 s on one H200.", "basin hopping on the learned potentials PET-MAD-XS and PET-MAD-S (1.6), 3 runs (84 atoms): 1,417 to 1,726 s each on 16 vCPUs (AMD EPYC, Intel Xeon).", "random changes to structures, with no calculation: 4 s on 4 vCPUs (AMD EPYC).", "relaxations with a learned potential, and not DFT, 5 runs (84 atoms): 1 to 7 s each on one shared H100.", "r²SCAN+rVV10 relaxations of a coverage's candidates in our DFT code, with other functionals' single points, 2 runs (84 atoms): 2,272 to 14,449 s each on 16 vCPUs (AMD EPYC 9755, Intel Xeon).", "HSE06 single points in our DFT code, from r²SCAN+rVV10's states (84 atoms): 158 s on one H100."]}